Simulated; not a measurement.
{"formula": "YPt2Al", "space_group": "P6_3/mmc", "property": "optical response and colour of a metal", "method": {"name": "r²SCAN", "program": "dft", "known_error": "In our tests on 21 metals, its reflectance near 633 nm missed the measured one by 4 percentage points in the median, but by 19 to 28 in copper, TiN and AuAl₂, and in an earlier test by 38 in VN."}, "notes": ["The spectrum is that of independent particles, without local fields or spin–orbit coupling. The free electrons' damping isn't calculated, but taken as 0.1 eV. The transitions between bands are smeared by 0.1 eV, and their lifetimes, which would smooth peaks and dips, are left out.", "A reflectance is a flat surface's at normal incidence, and the colour is that of its mirror reflection in daylight. They and ε are means over polarisations. The film is free-standing and has that mean ε, and the sunlight is AM1.5G. The sphere is far smaller than the wavelength, and a value for a range is a mean over photon energy. The dip is the lowest clear local minimum from 390 to 750 nm, and its place is only rough.", "The lowest plasmon is taken as the first energy at which ε₁ rises through zero with an ε₂ under 2, or under 5 if that zero is sharp. The strongest peak of energy loss can lie far higher. Over 8 eV ε₁ often grazes zero, so the plasmon can be many eV wide, and another zero could have counted. Its energy hasn't been tested against measurement."], "structure": {"cell": {"a": 4.312, "c": 9.256}, "sites": [["Y", "2c", "1/3", "2/3", 0.25], ["Pt", "4f", "1/3", "2/3", 0.5816], ["Al", "2a", 0, 0, 0]], "relaxed_in": "r²SCAN", "starting_structure": "a calculated one from the Open Quantum Materials Database"}, "values": {"unscreened_plasma_energy_of_free_electrons_eV": 4.92, "least_unscreened_plasma_energy_over_polarisations_eV": 4.37, "polarisation_of_plasmon_and_onset": "across c", "lowest_plasmon_eV": 13.56, "interband_onset_eV": null, "reflectance_percent": {"450 nm": 44, "550 nm": 48, "633 nm": 57, "650 nm": 59}, "permittivity_at_633_nm": {"ε1": -5.2, "ε2": 11}, "dip_in_reflectance": {"wavelength_nm": 400, "reflectance_percent": 40}, "interband_ε2": {"0.5 eV": 66, "0.75 eV": 58, "1 eV": 33, "1.25 eV": 21, "1.5 eV": 19, "2 eV": 11, "3 eV": 9.6, "5 eV": 5.9}, "plasmonic_quality_−ε1/ε2_at_633_nm": 0.47, "colour_CIELAB": {"L*": 75, "a*": 6, "b*": 7, "C*": 9}, "sunlight_absorbed_by_an_opaque_piece_percent": 39, "daylight_through_a_10_nm_film_percent": 40, "width_of_hyperbolic_range_eV": 0.0, "absorption_of_a_small_sphere_in_water_um2_per_um3": {"400 to 700 nm": 23, "700 to 1350 nm": 5.2}, "mean_interband_ε2_from_800_to_2500_nm": 39}, "ground_state": {"method": "r²SCAN", "program": "dft", "energy_above_hull_meV_per_atom": 18, "magnetic_order": "none"}, "notes_on_the_results": {"notes": ["The free electrons' plasma energy is 4.92 eV (5.2 across c and 4.4 along c). The plasmon is given for light polarised across c, where the crystal conducts best. That polarisation's ε₁ first rises through zero at 2.47 eV, but with an ε₂ of 7.8 that is too damped to count as a plasmon. The lowest zero that is sharp, or has little loss, is the plasmon at 13.56 eV. By axis, the lowest plasmons are: none under 8 eV (a zero at 2.47 eV is too damped) across c and 7.93 eV (a zero at 1.22 eV is too damped) along c.", "Up to 8 eV, the mean ε₂ of the transitions between bands has local peaks of 73 at 0.6 eV and 8.8 at 5.6 eV. For light polarised across c, the ε₂ of the transitions between bands is already over 1 at 0.3 eV, the lowest energy that is looked at, so no onset is given. A clear window, in which it stays under 1 just above the plasmon, is looked for only where the plasmon lies under 5 eV.", "At 633 nm, by axis, ε is −7.0 + 10i across c and −1.6 + 13i along c. Depending on the polarisation, it reflects 61% across c and 49% along c, a contrast of 12 points.", "Between 0.5 and 5 eV, a small sphere of it in water absorbs with its most prominent peak at 4.92 eV, where its cross-section for each volume is 59 μm² per μm³ and ε is 0.11 + 6.0i for the polarisation that absorbs most. The sphere's plasmon needs ε₁ near −3.5 and a small ε₂.", "From 3.62 eV to 4.16 eV, ε₁ is negative for one polarisation and positive for another, and that is the widest of several such stretches. But to count as hyperbolic it has to be larger in size than ε₂ in both, and no such range is 0.05 eV wide. Within that stretch it comes nearest at 3.92 eV, where ε is 2.1 + 8.2i across c and −1.6 + 6.4i along c."]}, "run_times": {"this_property": ["r²SCAN single point with independent-particle optics (8 atoms, 500 k-points, 126 bands, k·p interpolation between the k-points): 66 s on 4 vCPUs (AMD EPYC)."]}}